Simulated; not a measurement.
{"guest": "O", "face": "CoAl(110)", "about": "O on the face and between the atoms under it. That bears on whether it gathers at the face of a growing film of CoAl, or is buried in it. The face was cut from the crystal with a = 2.84 Å, with Al and Co outermost. It's the face that NiAl and RhAl have lowest in rev-vdW-DF2, and its surface energy is 5% above that of CoAl's own lowest, (210), at the middle of the film's range of chemical potentials. In r²SCAN+rVV10 a thinner clean slab has a lower magnetic state, which isn't used.", "coverage": "3 O atoms in the cell, or 4.4 on each nm². One goes under the face while the others stay on their sites.", "method": "Plane-wave PAW DFT in VASP 6.6.1, with its usual datasets at 450 eV. rev-vdW-DF2 made the structures, from the proposals of the learned potential PET-MAD. RPBE, BEEF-vdW and r²SCAN+rVV10 are single points on those, with all lengths scaled to each one's own lattice. The face is an ideal one, in a small cell with no other defect, and energies are electronic unless they say otherwise. The slab is Al36Co36, 10.1 Å thick with its lowest 24 atoms held, in a cell of 0.68 nm² by 23.5 Å. Its k-mesh is 3×3 for structures and 4×4 shifted for energies, which are extrapolated from a Gaussian smearing of 0.2 eV, and have a dipole correction. The slab's runs have no spin, and each state was tested for a magnet from one start in rev-vdW-DF2. Against rev-vdW-DF2's, lengths are +1.3% in RPBE, +0.7% in BEEF-vdW, -0.7% in r²SCAN+rVV10. A depth is measured from the surface that a ball of radius 4 Å traces as it rolls over the film's nuclei. An atom is on the face where that is negative, shallow down to 2.15 Å, and deep from there to 4.3 Å.", "search": "PET-MAD relaxed 64 layers on the lone atom's sites, and DFT 2 of them. The layer is the lowest whose atoms all stay apart and on the face. It was then lowered by 1 move of a single atom to a better site on the face. The atom that goes under is PET-MAD's most weakly bound, among those whose removal moves no other by over 0.9 Å, if there are any. PET-MAD relaxed 480 starts of that atom, on the face and under it, and found 145 minima that leave the other atoms on their sites. DFT relaxed the lowest few of each zone, and also started in up to three shallow holes where PET-MAD has no minimum. A zone's state is the lowest that ended there. Any structure in which whole planes of the film had slid was set aside, even if lower, since these values are for the unfaulted film. PET-MAD then tried 96 bands between near minima, and 48 pushes of the atom. A top is the highest saddle that DFT converged on the lowest route that was found between two states, and was followed down on both sides. A route may begin at any site on the face whose depth is less than −0.8 Å, since moves along the face are taken to be easier. A lower state or route may exist, and a hop this near the face needn't have the bulk's barrier. Last, as a test, each buried state with a film atom over 0.6 Å off its clean site was shaken at random, by about 0.08 Å an atom, and relaxed again. One such shake can miss an unstable state.", "known_errors": ["Our check against measurements, mostly quoted ones, had only lone atoms in pure metals, with no halogen and only two on a lattice site. It added the interstitials' zero-point energies. For the deepest H's energy against the enthalpy of solution in the bulk, in 14 cases (H), rev-vdW-DF2 was off by a mean 0.11 eV (24% of their mean size), and by 21% in the changes between them, which met our mark. The first figure is 42% in RPBE, 52% in BEEF-vdW and 23% in r²SCAN+rVV10. For the face's state against the deepest, beside the enthalpy of segregation, in 15 cases (C, S, Si and H), rev-vdW-DF2 was off by a mean 0.29 eV (23% of their mean size), and by 56% in the changes between them, which missed our mark. The first figure is 25% in RPBE, 25% in BEEF-vdW and 30% in r²SCAN+rVV10. Those on a lattice site were off by 0.70 eV (50%) and 0.75 eV (79%), against measurements that we had marked beforehand as weak.", "For the barriers against measured ones, most of which are of diffusion in the bulk and were set beside the inner hop's, in 15 cases (C, H, N and O), rev-vdW-DF2 was off by a mean 0.24 eV (18% of their mean size), and by 34% in the changes between them, which missed our mark. The first figure is 17% in RPBE, 19% in BEEF-vdW and 19% in r²SCAN+rVV10.", "In random samples, the differences between a case's states and tops moved by a mean 0.01 eV (1% of their mean size) and at most 0.10 eV, in 174 cases, with two more k-points each way in rev-vdW-DF2. Lone atoms' formation energies then moved by a mean 0.01 eV (1% of their mean size) and at most 0.14 eV, in 171 cases. The Bader charges' grid wasn't tested.", "Our DFT code, a second code with its own datasets, differed on the energies between states and tops by a mean 0.02 eV (1% of their mean size) and at most 0.14 eV, in 122 cases, and in r²SCAN+rVV10 by a mean 0.02 eV (1% of their mean size) and at most 0.15 eV, in 122 cases. It didn't repeat the formation energies.", "On lattice sites, a larger slab moved those differences in rev-vdW-DF2 by a mean 0.11 eV (13% of their mean size) and at most 0.53 eV, in 18 cases, and the formation energies by a mean 0.09 eV (5% of their mean size) and at most 0.59 eV, in 20 cases.", "Between the atoms, a larger slab moved those differences in rev-vdW-DF2 by a mean 0.08 eV (4% of their mean size) and at most 0.37 eV, in 9 cases, and the formation energies by a mean 0.05 eV (4% of their mean size) and at most 0.20 eV, in 9 cases.", "With three times the starts, on the same potential, 1 of 119 states and 1 of 15 tops were new or over 0.05 eV lower."], "states": {"on the face": {"mean_formation_energy_eV": {"from": "H2O less H2, in the gas", "rev-vdW-DF2": -1.06, "RPBE": -0.65, "BEEF-vdW": -0.94, "r²SCAN+rVV10": -1.12, "range": "0.47 eV, 50% of their mean size", "signs": "agree"}, "in_rev-vdW-DF2": {"depth_Å": -1.23, "height_over_the_clean_face's_outermost_atoms_Å": 1.05, "nearest_neighbours_Å": {"Al": [1.8, 1.8], "Co": [1.89]}, "nearest_other_guest_Å": 2.84, "bader_charge_e": -1.43, "largest_move_of_a_film_atom_Å": 0.33, "strain_energy_of_the_film_without_its_guests_on_the_structures_mesh_eV": 0.88, "wavenumbers_cm-1": "388 462 581", "it_and_its_neighbours_Å": "O 0.00 0.00 1.05; Al -0.30 -1.61 0.30; Al -1.24 1.07 0.30; Co 1.32 0.47 -0.23; O -0.95 2.67 1.05; O 0.95 -2.67 1.05"}}, "shallow": {"energy_over_that_on_the_face_eV": {"rev-vdW-DF2": 1.64, "RPBE": 1.87, "BEEF-vdW": 1.78, "r²SCAN+rVV10": 1.73, "range": "0.23 eV, 13% of their mean size", "signs": "agree"}, "in_rev-vdW-DF2": {"depth_Å": 0.6, "height_over_the_clean_face's_outermost_atoms_Å": -0.79, "nearest_neighbours_Å": {"Al": [1.88, 1.88], "Co": [1.96, 2.08, 2.11, 2.17]}, "nearest_other_guest_Å": 2.6, "bader_charge_e": -1.39, "largest_move_of_a_film_atom_Å": 0.76, "strain_energy_of_the_film_without_its_guests_on_the_structures_mesh_eV": 1.46, "wavenumbers_cm-1": "287 369 553", "it_and_its_neighbours_Å": "O 0.00 0.00 -0.79; Al -1.03 -0.69 0.62; Al 1.20 0.34 -2.20; Co 0.61 1.79 -0.25; Co -1.28 1.01 -2.08; Co 1.69 -1.09 -0.16; Co -0.31 -1.72 -2.07; O 0.40 -1.60 1.22; O -1.78 0.85 1.12"}}, "deep": {"energy_over_that_on_the_face_eV": {"rev-vdW-DF2": 2.97, "RPBE": 3.15, "BEEF-vdW": 3.19, "r²SCAN+rVV10": 3.43, "range": "0.46 eV, 14% of their mean size", "signs": "agree"}, "in_rev-vdW-DF2": {"depth_Å": 2.36, "height_over_the_clean_face's_outermost_atoms_Å": -2.28, "nearest_neighbours_Å": {"Co": [1.87, 1.88], "Al": [1.88, 1.95, 1.95]}, "nearest_other_guest_Å": 3.87, "bader_charge_e": -1.58, "largest_move_of_a_film_atom_Å": 0.61, "strain_energy_of_the_film_without_its_guests_on_the_structures_mesh_eV": 2.18, "wavenumbers_cm-1": "342 392 625", "it_and_its_neighbours_Å": "O 0.00 0.00 -2.28; Co 0.63 -1.74 -1.99; Al 0.02 -0.07 -4.16; Co -0.59 1.71 -1.74; Al -1.81 -0.69 -2.09; Al 1.85 0.59 -2.08; O 0.27 1.48 1.28; O 2.12 -3.75 1.18"}}}, "barriers": {"rates": "By transition-state theory for one atom, at kT/h over the highest in free energy of the top and the two states, with no tunnelling or count of equivalent paths. Only that atom vibrates, harmonically and as in rev-vdW-DF2, with modes under 50 cm⁻¹ raised to that. At a top it has the two modes across its own motion.", "°C": [200, 300, 400], "from the face to the shallow state": {"route": "PET-MAD's route has 3 saddles, of which DFT tried the highest 1. DFT tried the tops of 2 routes.", "inward": {"barrier_eV": {"rev-vdW-DF2": 2.19, "RPBE": 2.36, "BEEF-vdW": 2.32, "r²SCAN+rVV10": 2.41, "range": "0.22 eV, 9% of their mean size"}, "rev-vdW-DF2_zero_point_change_to_the_top_eV": -0.02, "rev-vdW-DF2_prefactor_at_300_°C_per_s": "7.4e+12", "log10_rate_constant_per_s": {"rev-vdW-DF2": [-10.2, -6.2, -3.3], "RPBE": [-12.1, -7.7, -4.6], "BEEF-vdW": [-11.7, -7.4, -4.3], "r²SCAN+rVV10": [-12.6, -8.2, -5.0], "range": [2.4, 2.0, 1.7]}}, "outward": {"barrier_eV": {"rev-vdW-DF2": 0.55, "RPBE": 0.49, "BEEF-vdW": 0.55, "r²SCAN+rVV10": 0.69, "range": "0.20 eV, 35% of their mean size"}, "rev-vdW-DF2_zero_point_change_to_the_top_eV": -0.01, "rev-vdW-DF2_prefactor_at_300_°C_per_s": "5.2e+12", "log10_rate_constant_per_s": {"rev-vdW-DF2": [6.9, 8.0, 8.7], "RPBE": [7.6, 8.5, 9.2], "BEEF-vdW": [7.0, 8.0, 8.7], "r²SCAN+rVV10": [5.5, 6.8, 7.7], "range": [2.1, 1.7, 1.5]}}, "top_in_rev-vdW-DF2": {"depth_Å": 0.44, "height_over_the_clean_face's_outermost_atoms_Å": -0.51, "nearest_neighbours_Å": {"Co": [1.85, 1.93], "Al": [1.86, 2.06, 2.23]}, "nearest_other_guest_Å": 2.44, "bader_charge_e": -1.42, "largest_move_of_a_film_atom_Å": 0.76, "strain_energy_of_the_film_without_its_guests_on_the_structures_mesh_eV": 1.87, "wavenumbers_cm-1": "479 566", "it_and_its_neighbours_Å": "O 0.00 0.00 -0.51; Co 1.43 1.10 -0.12; Al -0.62 -1.27 0.69; Co -0.91 0.18 -2.20; Al -1.22 1.50 0.20; Al 1.53 -0.44 -2.07; O 0.86 -2.17 1.18; O -1.62 0.10 1.32"}, "minima_on_its_two_sides_in_rev-vdW-DF2": {"outer": {"is": "with a further guest on another site", "depth_Å": 0.02, "eV_against_the_top_on_the_structures_mesh": -0.24}, "inner": {"is": "shallow", "depth_Å": 0.61, "eV_against_the_top_on_the_structures_mesh": -0.56}}}, "from the shallow state to the deep state": {"route": "PET-MAD's route has 4 saddles, of which DFT tried the highest 1.", "inward": {"no_single_barrier_or_rate": "In rev-vdW-DF2 on the structures' mesh, the route passes a minimum 1.19 eV under this state, at a depth of -1.2 Å, from which it has to climb 2.57 eV. That minimum would hold the atom, and the top's height wouldn't give the time that this way takes.", "top_over_this_state_eV": {"rev-vdW-DF2": 1.42, "RPBE": 1.36, "BEEF-vdW": 1.51, "r²SCAN+rVV10": 1.74, "range": "0.38 eV, 25% of their mean size"}}, "outward": {"no_single_barrier_or_rate": "In rev-vdW-DF2 on the structures' mesh, the route passes a minimum 2.49 eV under this state, at a depth of -1.2 Å, from which it has to climb 1.19 eV. That minimum would hold the atom, and the top's height wouldn't give the time that this way takes.", "top_over_this_state_eV": {"rev-vdW-DF2": 0.09, "RPBE": 0.08, "BEEF-vdW": 0.1, "r²SCAN+rVV10": 0.03, "range": "0.07 eV, of values near zero"}}, "top_in_rev-vdW-DF2": {"depth_Å": 1.99, "height_over_the_clean_face's_outermost_atoms_Å": -1.99, "nearest_neighbours_Å": {"Co": [1.84, 1.84], "Al": [1.96, 1.97, 2.09, 2.25]}, "nearest_other_guest_Å": 3.45, "bader_charge_e": -1.59, "largest_move_of_a_film_atom_Å": 0.51, "strain_energy_of_the_film_without_its_guests_on_the_structures_mesh_eV": 1.95, "wavenumbers_cm-1": "316 704", "it_and_its_neighbours_Å": "O 0.00 0.00 -1.99; Co -0.63 1.73 -1.95; Co 0.61 -1.74 -2.04; Al 1.86 0.61 -2.09; Al -1.85 -0.68 -2.09; Al 0.00 -0.04 -4.09; Al -0.02 -0.11 0.25; O 0.16 1.46 1.13; O 2.07 -3.75 1.13"}, "minima_on_its_two_sides_in_rev-vdW-DF2": {"outer": {"is": "shallow", "depth_Å": 0.7, "eV_against_the_top_on_the_structures_mesh": -1.04}, "inner": {"is": "deep", "depth_Å": 2.37, "eV_against_the_top_on_the_structures_mesh": -0.08}}}}, "doubts": ["Some of these results are doubtful; see the notes after them."], "notes_on_the_results": {"doubts": ["The deep state is 0.03 eV lower with spin in rev-vdW-DF2, with a moment of 2.6 μB. Every method's energy includes that gain, and the structure wasn't relaxed with it.", "The top before the shallow state isn't on PET-MAD's lowest route, which gave none in DFT, so it may be too high. Its highest saddle lay under one of the two states."]}, "run_times": ["rev-vdW-DF2 single points on a crystal at several volumes in VASP (2 atoms): 338 s on 16 vCPUs (AMD EPYC).", "RPBE single points on a crystal at several volumes in VASP (2 atoms): 24 s on 16 vCPUs (AMD EPYC).", "BEEF-vdW single points on a crystal at several volumes in VASP (2 atoms): 388 s on 16 vCPUs (AMD EPYC).", "r²SCAN+rVV10 single points on a crystal at several volumes in VASP (2 atoms): 83 s on 16 vCPUs (AMD EPYC).", "a search with the learned potential PET-MAD, 11 runs (72 to 75 atoms): 20 to 7,020 s each on 16 vCPUs (AMD EPYC, Intel Xeon).", "rev-vdW-DF2 relaxation of a slab in VASP, with the learned potential PET-MAD choosing the steps, 24 runs (72 to 75 atoms): 451 to 3,677 s each on 16 vCPUs (AMD EPYC, Intel Xeon).", "rev-vdW-DF2 single point on a slab in VASP, with Bader's charges by critic2, 9 runs (72 to 75 atoms): 591 to 1,439 s each on 16 vCPUs (AMD EPYC, Intel Xeon).", "RPBE, BEEF-vdW and r²SCAN+rVV10 single points on a slab in VASP, 6 runs (72 to 75 atoms): 3,101 to 5,049 s each on 16 vCPUs (AMD EPYC, Intel Xeon).", "rev-vdW-DF2 test for spin in VASP (72 atoms): 4,205 s on 16 vCPUs (Intel Xeon).", "rev-vdW-DF2 test for spin, force constants of a guest, and single point without it in VASP, 5 runs (75 atoms): 3,401 to 4,566 s each on 16 vCPUs (AMD EPYC).", "rev-vdW-DF2 search for a saddle in VASP, with the learned potential PET-MAD choosing the steps, 4 runs (75 atoms): 1,246 to 2,371 s each on 16 vCPUs (AMD EPYC, Intel Xeon).", "rev-vdW-DF2 relaxations from a saddle's two sides in VASP, with the learned potential PET-MAD choosing the steps, 3 runs (75 atoms): 2,043 to 2,703 s each on 16 vCPUs (AMD EPYC).", "rev-vdW-DF2 band between two minima in VASP, with the learned potential PET-MAD choosing the steps (75 atoms): 10,583 s on 32 vCPUs (AMD EPYC).", "rev-vdW-DF2 relaxation of a molecule, and its single points in four functionals, in VASP, 2 runs (2 to 3 atoms): 132 to 209 s each on 16 vCPUs (AMD EPYC)."]}